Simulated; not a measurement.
{"formula": "Fe2Ni2Pd3", "space_group": "C2/m", "property": "magnetocrystalline anisotropy and orbital moments", "method": {"name": "r²SCAN with spin–orbit coupling, in the projected form, by second variation, summed by tetrahedra", "program": "dft", "known_error": "On 20 ferromagnetic metals in our tests, given their measured structures and orders, it had the measured easy direction for 16 and the anisotropy constant within a factor of two for 10, but another order can reverse its sign. r²SCAN has no unique form for spins that can tilt. On 60 random magnets with small cells, in the DFT code but with smearing, older PAW data and coarser k-meshes, the spin–orbit part in its multicollinear form, which we trust less, differed from the projected form's by a median of 21%, and had the other sign for 6. In the projected form, second variation came within 10% of self-consistent runs for 56 of the 58 of those that had both."}, "notes": ["Spin–orbit coupling is added to the collinear state by second variation. In r²SCAN the spin moments within atomic spheres are Fe 3.33, Ni 0.87, Pd1 0.30, Pd2 0.32 μB. The magnetic atoms are taken to be those of Fe and Ni.", "The anisotropy field is 2K/M, the magnetic hardness is √(K/μ₀M²), and the bound on the energy product is for a coercivity as large as that field.", "The anisotropy is for 0 K, and includes the dipolar energy. We haven't tested the orbital moments against measurements.", "An element's sites are numbered as they come in the structure.", "The remaining notes are on the crystal's structure and ground state.", "r²SCAN puts the magnetic metals Cr, Fe and Co too low in energy beside many of their compounds, so one that has been made can seem unstable, most of all where that element is among its competing phases.", "r²SCAN can give a metal moments that are too large, or that the real one lacks, and can choose the wrong order."], "structure": {"cell": {"a": 8.248, "b": 3.811, "c": 5.919, "beta": 100.52}, "sites": [["Fe", "4i", 0.2926, 0, 0.8284], ["Ni", "4i", 0.1442, 0, 0.4357], ["Pd", "2a", 0, 0, 0], ["Pd", "4i", 0.416, 0, 0.2797]], "relaxed_in": "r²SCAN", "starting_structure": "a calculated one from the Alexandria database"}, "values": {"anisotropy_constant_MJ_per_m3": 0.36, "anisotropy_energy_meV_per_magnetic_atom": 0.052, "easy_axis": "b", "hard_axis": "[0.60 0 1]", "direction_is_clear_of_the_k_point_error": true, "anisotropy_field_T": 0.8, "magnetic_hardness_parameter": 0.59, "bound_on_the_energy_product_kJ_per_m3": 258, "spin_magnetisation_T": 1.14, "orbital_moments_μB": {"spins along b": {"Fe": 0.061, "Ni": 0.059, "Pd1": 0.027, "Pd2": 0.031}, "spins along [−0.93 0 1]": {"Fe": 0.061, "Ni": 0.061, "Pd1": 0.028, "Pd2": 0.033}}}, "ground_state": {"method": "r²SCAN", "program": "dft", "energy_above_hull_meV_per_atom": 74, "magnetic_order": "ferromagnetic"}, "notes_on_the_results": {"notes": ["The easiest direction is b. Spins along [−0.93 0 1] cost 0.052 meV per magnetic atom more, and along [0.60 0 1], the hardest, 0.099. The barrier between the first two is K = 0.364 MJ/m³, to within about 0.025 from the k-points and how they are summed.", "In meV per magnetic atom, the energy along [−0.93 0 1] less that along b is made of +0.053 from spin–orbit coupling in second variation with smearing, −0.006 from removing the smearing and +0.005 from the dipolar fields between the atoms (without a sample's shape). Half the change in each element's spin–orbit energy is Fe −0.008, Ni +0.040, Pd +0.021. That splits what two elements cause together equally between them, and would add up to the first part if second order were exact.", "Orbital moments are means over a site's atoms, projected on orthogonalised (Löwdin) atomic orbitals, in second variation, and positive where parallel to the atom's spin.", "The dipolar part is summed over the spin density of the run without spin–orbit coupling. It leaves out each atom's field on itself, taking an atom to be all the points that lie nearest to it.", "In its projected form, r²SCAN sees the spin density only along the direction that is being tested, so a tilt of the spins away from that direction has no exchange field.", "The finest k-mesh has 3,840 points. The directions' energies are summed on it by tetrahedra, which have no smearing but converge more slowly with the k-mesh. The density, the spin and orbital moments and the elements' shares have a Gaussian smearing of 0.1 eV. The PAW data and the cutoff, of 561 eV, are the defaults of the DFT code."]}, "run_times": {"this_property": ["r²SCAN single point (7 atoms, 480 k-points, spin-polarised): 33 s on 4 vCPUs (Intel Xeon).", "NumPy and SciPy, dipolar sum over the spin density: 3 s on 4 vCPUs (Intel Xeon).", "r²SCAN single point with force-theorem magnetic anisotropy, continued from the converged state (7 atoms, 480 k-points, 3,840-point k-mesh for the non-self-consistent bands, spin-polarised): 6.5 min on 4 vCPUs (Intel Xeon).", "Together these used 28 vCPU-minutes."]}}